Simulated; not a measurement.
{"series": "SiH2Br* → SiHBr* + H*, on the clean faces of conductors", "what_changes": "the face", "about": "These values are gathered from the members' own records, and the series may have further members that aren't given here. A pair of members is compared in the methods that have both. The methods disagree on it if two put it in opposite orders, each by more than any stated margin, and it's otherwise too close to tell if one is within that margin. Signs are counted likewise. A percentage is null where the mean size is within the margin. Agreement between methods doesn't show that they're right.", "quantities": [{"quantity": "the reaction's energy, in eV", "methods_and_checks": ["Plane-wave PAW DFT. rev-vdW-DF2 made the structures and vibrations, from starts that learned potentials proposed, and r²SCAN+rVV10, optB88-vdW and RPBE are single points on those structures. optB88-vdW is close kin to rev-vdW-DF2, so their agreement shows little, and RPBE has no dispersion, so it binds large fragments too weakly. A star marks what is adsorbed. Each fragment is alone in its cell on a clean face, where a film that grows is crowded and rough. Energies are electronic, with no zero-point energy unless they say so. Against 9 binding energies of H, O and small molecules on Ru, Rh and Ir, derived from measurements, the mean absolute error was 0.33 eV (29% of the mean size) in rev-vdW-DF2, 0.49 (43%) in r²SCAN+rVV10, 0.33 (29%) in optB88-vdW and 0.29 (25%) in RPBE. In rev-vdW-DF2, all of them were too strong. RPBE's error is mostly that of NH₃ and two alkanes, which it binds too weakly or not at all. In rev-vdW-DF2, 7 differences between them of over 0.2 eV (0.61 on average) were 25% off, and 100% had the right sign. So rev-vdW-DF2 missed our pass mark (0.2 eV and 25%, with differences under 50% off and 85% right in sign). Trends between faces are barely tested. No measured case had a halogen, a precursor or a large ligand, or was on Mo or a compound."], "members": [{"member": "C49-TiSi₂(021)", "rev-vdW-DF2": -0.17, "r²SCAN+rVV10": -0.29, "optB88-vdW": -0.13, "RPBE": -0.21}, {"member": "C54-TiSi₂(111)", "rev-vdW-DF2": -0.21, "r²SCAN+rVV10": -0.3, "optB88-vdW": -0.17, "RPBE": -0.21}, {"member": "C54-TiSi₂(131)", "rev-vdW-DF2": -0.22, "r²SCAN+rVV10": -0.39, "optB88-vdW": -0.15, "RPBE": -0.24}, {"member": "HfSi(210)", "rev-vdW-DF2": 0.05, "r²SCAN+rVV10": 0.1, "optB88-vdW": 0.13, "RPBE": 0.19}, {"member": "Mo(110)", "rev-vdW-DF2": -0.44, "optB88-vdW": -0.43, "RPBE": -0.44}, {"member": "Mo(321)", "rev-vdW-DF2": -0.74, "r²SCAN+rVV10": -0.89, "optB88-vdW": -0.71, "RPBE": -0.81}, {"member": "Mo₃Si(110)", "rev-vdW-DF2": 0.12, "r²SCAN+rVV10": 0.04, "optB88-vdW": 0.21, "RPBE": 0.13}, {"member": "Mo₅Si₃(110)", "rev-vdW-DF2": -0.08, "r²SCAN+rVV10": -0.08, "optB88-vdW": -0.08, "RPBE": -0.06}, {"member": "NbSi₂(10-12)", "rev-vdW-DF2": -0.35, "r²SCAN+rVV10": -0.4, "optB88-vdW": -0.36, "RPBE": -0.34}, {"member": "ScSi(010)", "note": "SiH2Br* is 0.57 eV higher in rev-vdW-DF2 in the lowest pose found with no bond past the usual limit.", "rev-vdW-DF2": 0.71, "r²SCAN+rVV10": 0.67, "optB88-vdW": 0.71, "RPBE": 0.32}, {"member": "TaSi₂(10-12)", "note": "SiHBr* moves an atom of the slab by 1.15 Å, so it doesn't simply lie on the face as that was cut.", "rev-vdW-DF2": -0.35, "optB88-vdW": -0.44, "RPBE": -0.28}, {"member": "TiSi(210)", "rev-vdW-DF2": 0.06, "r²SCAN+rVV10": 0.13, "optB88-vdW": 0.14, "RPBE": 0.21}, {"member": "W(110)", "rev-vdW-DF2": -0.41, "r²SCAN+rVV10": -0.5, "optB88-vdW": -0.39, "RPBE": -0.44}, {"member": "ZrSi₂(021)", "rev-vdW-DF2": -0.31, "r²SCAN+rVV10": -0.41, "optB88-vdW": -0.25, "RPBE": -0.32}, {"member": "hexagonal MoSi₂(10-11)", "rev-vdW-DF2": -0.66, "r²SCAN+rVV10": -0.8, "optB88-vdW": -0.68, "RPBE": -0.66}, {"member": "tetragonal MoSi₂(110)", "rev-vdW-DF2": 0.03, "r²SCAN+rVV10": -0.09, "optB88-vdW": 0.12, "RPBE": -0.08}, {"member": "tetragonal MoSi₂(112)", "rev-vdW-DF2": -0.36, "r²SCAN+rVV10": -0.45, "optB88-vdW": -0.28, "RPBE": -0.24}, {"member": "tetragonal WSi₂(112)", "note": "SiHBr* moves distant atoms of the slab by up to 0.46 Å, so its energy may include a change of the face itself.", "rev-vdW-DF2": -0.42, "r²SCAN+rVV10": -0.54, "optB88-vdW": -0.34, "RPBE": -0.29}]}, {"quantity": "the barrier, as the rise from the reactants to the highest of them, the top and the products, in eV"}]}